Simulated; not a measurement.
{"formula": "Ge4Te3S", "space_group": "P2/c", "property": "electric field gradients and quadrupole couplings", "method": {"name": "r²SCAN+rVV10", "program": "dft", "known_error": "In our tests on 74 crystals, 83 quadrupole couplings of various elements lay typically 10% from the measured ones, and within 25% four times in five, though small ones can be far off."}, "notes": ["The gradients are for atoms at rest. Vzz is the tensor's principal value of largest size. A coupling is the size of eQVzz/h, for the isotope's tabulated quadrupole moment Q (Stone, IAEA, INDC(NDS)-0833, 2021). A site's number counts its element's sites in the structure's order.", "Spin–orbit coupling is left out, which can move the gradients at and beside Te. In our tests it moved some heavy elements' by next to nothing, and Bi's in Bi₂Se₃ by over half."], "caution": "The crystal's structure or ground state is in some doubt; see the notes after the results.", "structure": {"cell": {"a": 7.114, "b": 8.612, "c": 7.163, "beta": 110.44}, "sites": [["Ge", "4g", 0.2469, 0.1478, 0.4915], ["Ge", "4g", 0.2774, 0.3375, 0.0244], ["Te", "2e", 0, 0.3674, 0.25], ["Te", "2e", 0, 0.8782, 0.25], ["Te", "2f", 0.5, 0.622, 0.25], ["S", "2f", 0.5, 0.1541, 0.25]], "relaxed_in": "r²SCAN+rVV10", "starting_structure": "a calculated one from the Alexandria database"}, "values": {"sites": {"Ge1": {"Vzz_1e21_V_per_m2": 5.74, "asymmetry": 0.47, "isotope": "73Ge", "quadrupole_coupling_size_MHz": 27.2, "highest_NQR_line_MHz": 4.45}, "Ge2": {"Vzz_1e21_V_per_m2": -1.94, "asymmetry": 0.24, "isotope": "73Ge", "quadrupole_coupling_size_MHz": 9.19, "highest_NQR_line_MHz": 1.53}, "Te1": {"Vzz_1e21_V_per_m2": 6.24, "asymmetry": 0.09}, "Te2": {"Vzz_1e21_V_per_m2": -4.34, "asymmetry": 0.1}, "Te3": {"Vzz_1e21_V_per_m2": -8.6, "asymmetry": 0.21}, "S": {"Vzz_1e21_V_per_m2": 3.49, "asymmetry": 0.21, "Vzz_axis": "at 41° to its shortest bond (to Ge)", "isotope": "33S", "quadrupole_coupling_size_MHz": 5.85, "highest_NQR_line_MHz": 2.95}}}, "ground_state": {"method": "r²SCAN+rVV10", "program": "dft", "energy_above_hull_meV_per_atom": 79, "magnetic_order": "none"}, "notes_on_the_results": {"notes": ["By Löwdin's projections, S's p orbital along the axis of Vzz holds 1.40 electrons, and the two across it 1.53 each on average. These counts move charge from anions to cations, so they compare only between sites with like neighbours, and to about 0.03 electron. In our tests an imbalance of under 0.2 electron followed the gradient poorly.", "The remaining notes are on the crystal's structure and ground state.", "In r²SCAN+rVV10, a gap as narrow as this crystal's is often half the real one, or less."]}, "run_times": {"this_property": ["r²SCAN+rVV10 single point with electric field gradients (16 atoms, 120 k-points): 12 s on 16 vCPUs (AMD EPYC).", "r²SCAN+rVV10 single point (16 atoms, 120 k-points): 20 s on 16 vCPUs (AMD EPYC).", "Together these used 8.5 vCPU-minutes."]}}